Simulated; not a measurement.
{"conductor": "Ru (hcp)", "grain_boundary": "asymmetric 70° boundary (10 -6 -4 1)/(8 -6 -2 -9)", "guest": "O", "series": ["One O atom in each repeat of the asymmetric 70° boundary (10 -6 -4 1)/(8 -6 -2 -9) of Ru (hcp)"], "method_of_the_energies": "Plane-wave PAW DFT in our DFT code, at 0 K, without vibrations or spin–orbit coupling. The periodic cell has 238 atoms, and two boundaries about 16 Å apart, which an inversion makes alike. r²SCAN relaxed its atoms (to 0.015 eV/Å, on a coarser mesh, and without the program's test for saddles) and its third vector. The energies are single points on a mesh of 20 k-points in the whole zone, in a single layer along the normal, with a Gaussian smearing of 0.15 eV extrapolated to none, and with the search for lower electronic states on. Those in PBEsol and RPBE are on r²SCAN's structures, scaled evenly to each method's own bulk volume. The plane waves fade out smoothly around 540 eV in r²SCAN, 510 eV in PBEsol and 510 eV in RPBE. The segregation energy is the cost of moving the guest to the boundary from the perfect crystal, so a negative one favours the boundary. In the perfect crystal the guest has the lowest of 3 forms that r²SCAN relaxed, in holes that a learned potential proposed or in an atom's place. That cell is fixed, and has 144 sites and 66 k-points. Any of the host's atoms that are gained or lost count at the bulk's energy. The clean boundary has the same cutoffs and k-points.", "method_of_the_resistance": "Landauer transmission at zero bias between two semi-infinite perfect crystals, from plane-wave PAW DFT in our DFT code, in r²SCAN, PBEsol and LAK (the meta-GGA of Lebeda, Aschebrock and Kümmel), all on one structure. The junction's potential comes from a slab of 344 atoms, with about 15 Å or more of each crystal, k-points that span 38 Å or more, a Gaussian smearing of 0.1 eV and no search for lower electronic states. Each crystal's potential comes from a bulk run of its own. The plane waves fade out smoothly around 540 eV in r²SCAN, 510 eV in PBEsol and 570 eV in LAK. The conductance per area, G, is averaged over the electrons' energies at 300 K, with the atoms at rest, and is summed over 52 inequivalent k-points in r²SCAN, on a fixed mesh of 10×10. With G₁ and G₂ the perfect crystals' ballistic conductances, the specific resistance is 1/G − (1/G₁ + 1/G₂)/2, a formula that takes the arriving electrons' directions to be randomised. 1 fΩ m² is 10⁻¹⁵ Ω m². The junction is one boundary of the periodic cell, cut midway to the next on each side, and not relaxed again. The program's second, refined self-consistent run was left out.", "structure_found_by": "The clean boundary is the lowest that r²SCAN relaxed after a search on learned potentials. The learned potential PET-MAD relaxed one O atom in each of 152 of the boundary's holes, which gave 137 unlike sites that lie within 4 Å of its plane and beside a disturbed atom. This series takes that potential's three lowest, and others spread evenly over its ranks. This one was number 85 from the lowest, and r²SCAN relaxed it, with no annealing. The guests repeat with the cell.", "tests": "For three lone O and C atoms at such boundaries in Ru and Cu, finer meshes at the boundary changed the segregation energy by at most 0.025 eV (2.5%). A finer sum over k-points, with 15 Å of each crystal in place of 11, changed the added resistance by at most 3% of itself. Thicker grains weren't tested with a guest. Without one, grains about 1.7 times as thick changed the resistance by 7% in MoSi2, by 4% in Cu and by under 2% in seven other conductors. On 15 ordered grain boundaries in 11 conductors, 25 Å of each crystal in the slab changed the resistance by at most 0.5%. As a second code, SIESTA with TBtrans repeated 21 of our smaller general boundaries and faults in PBEsol, on the same structures and by the same formula. Of those, 9 had guests, and all were drawn at random. Our DFT code's whole resistance differed from SIESTA's by a median 0.9%, and by at most 19%.", "lab_check": "We found no usable measurement of what a known amount of an impurity adds to a boundary's resistance. On elemental metals' clean boundaries this method missed its lab check, as in earlier studies, since real polycrystals resisted up to several times as much. These energies haven't been compared with measurements.", "geometry": {"chosen": "At random, from the boundaries with unlike planes on the two sides that fit a small periodic cell, are turned by over 15° and lie over 10° from a symmetric one. It stands for a general boundary, but isn't a draw from a real film's.", "lower grain": {"plane": "(10 -6 -4 1)", "along_x": "[0 -1 1 -2]"}, "upper grain": {"plane": "(8 -6 -2 -9)", "along_x": "[-2 -5 7 0]"}, "disorientation_deg": 70, "that_smallest_equivalent_rotation's_axis_from_the_boundary's_normal_deg": 36, "largest_strain_of_either_grain_in_the_plane_percent": 0.14, "r²SCAN_lattice_constants_A": [2.704, 2.704, 4.262]}, "guests_per_nm2": 0.99, "segregation_energy_eV": {"r²SCAN": -0.86, "PBEsol": -0.92, "RPBE": -0.83}, "resistance": {"r²SCAN": {"specific_resistance_fOhm_m2": 0.8, "conductance_per_fOhm_m2": 0.6976, "perfect_crystal's_ballistic_conductance_per_fOhm_m2": {"lower grain": 1.48, "upper grain": 1.69}, "percent_of_channels_reflected": {"lower grain": 53.0, "upper grain": 58.6}, "percent_that_must_reflect_for_want_of_a_channel_at_the_same_wavevector_of_this_cell": {"lower grain": 0.0, "upper grain": 12.0}, "change_in_the_resistance_on_every_other_k_point_percent": 0.8}, "PBEsol": {"specific_resistance_fOhm_m2": 0.802, "conductance_per_fOhm_m2": 0.6953, "perfect_crystal's_ballistic_conductance_per_fOhm_m2": {"lower grain": 1.48, "upper grain": 1.68}, "percent_of_channels_reflected": {"lower grain": 52.9, "upper grain": 58.6}, "percent_that_must_reflect_for_want_of_a_channel_at_the_same_wavevector_of_this_cell": {"lower grain": 0.0, "upper grain": 13.0}, "change_in_the_resistance_on_every_other_k_point_percent": 0.5}, "LAK": {"specific_resistance_fOhm_m2": 0.808, "conductance_per_fOhm_m2": 0.694, "perfect_crystal's_ballistic_conductance_per_fOhm_m2": {"lower grain": 1.48, "upper grain": 1.69}, "percent_of_channels_reflected": {"lower grain": 53.3, "upper grain": 58.9}, "percent_that_must_reflect_for_want_of_a_channel_at_the_same_wavevector_of_this_cell": {"lower grain": 0.0, "upper grain": 12.0}, "change_in_the_resistance_on_every_other_k_point_percent": 0.7}}, "its_range_across_methods_as_percent_of_their_mean": 1.0, "resistivity_that_one_such_boundary_across_a_line_every_10_nm_would_add_uOhm_cm": {"r²SCAN": 8.0, "PBEsol": 8.02, "LAK": 8.08}, "the_clean_boundary": {"r²SCAN_energy_J_m2": 2.21, "specific_resistance_fOhm_m2": {"r²SCAN": 0.76, "PBEsol": 0.763, "LAK": 0.765}}, "added_resistance": {"fOhm_m2": {"r²SCAN": 0.04, "PBEsol": 0.039, "LAK": 0.043}, "as_percent_of_the_clean": {"r²SCAN": 5.3, "PBEsol": 5.1, "LAK": 5.6}, "agreement": "Every method has the resistance rise.", "fOhm_m2_on_every_other_k_point": {"r²SCAN": 0.043, "PBEsol": 0.043, "LAK": 0.045}}, "the_boundary": {"about": "In r²SCAN, against the perfect crystal with as many atoms. An atom is disturbed if its dozen or so nearest neighbours lie, as a root mean square, over 0.26 Å from their places on either side. Those counts, the distances and the holes are of the host's atoms alone. A guest's neighbours reach to 1.25 times its shortest bond to another element, allowing for the atoms' sizes.", "guests": [{"height_over_the_boundary's_plane_A": 0.0, "neighbours_A": [["Ru", 1.92], ["Ru", 1.95], ["Ru", 1.95], ["Ru", 1.95]], "Voronoi_volume_A3": 10.3, "Bader_charge_e": -0.98}], "the_guest_in_the_bulk": {"sort": "an added atom", "neighbours_A": [["Ru", 1.88], ["Ru", 1.91], ["Ru", 1.91], ["Ru", 1.91]], "Voronoi_volume_A3": 9.9, "Bader_charge_e": -0.98}, "farthest_that_a_host_atom_moved_A": 0.54, "with_the_guests": {"repeat's_area_A2": 100.7, "excess_volume_A3_per_A2": 0.38, "disturbed_atoms_per_nm2": 38.7, "thickness_of_their_layer_A": 6.9, "change_in_pairs_within_3.24_A_per_nm2": {"Ru–Ru": -17.9}, "shortest_distances_A": {"Ru–Ru": {"here": 2.42, "in_the_bulk": 2.64}}, "roomiest_hole's_distance_to_its_atoms_A": {"here": 2.11, "in_the_bulk": 1.89}}, "clean": {"repeat's_area_A2": 100.7, "excess_volume_A3_per_A2": 0.29, "disturbed_atoms_per_nm2": 38.7, "thickness_of_their_layer_A": 6.9, "change_in_pairs_within_3.24_A_per_nm2": {"Ru–Ru": -16.9}, "shortest_distances_A": {"Ru–Ru": {"here": 2.39, "in_the_bulk": 2.64}}, "roomiest_hole's_distance_to_its_atoms_A": {"here": 2.11, "in_the_bulk": 1.89}}}, "structure": {"repeat_in_the_plane_A": [[9.7382, 0.0, 0.0], [4.1066, 10.3436, 0.0]], "lower_crystal": {"fills_the_heights_below_A": -0.134, "vectors_A": [[-9.7382, 0.0, 0.0], [-4.1066, -10.3436, 0.0], [-3.7427, -2.0334, 0.2681]], "atoms_A": [["Ru", 5.054, 1.687, -1.586], ["Ru", 3.558, 0.169, -0.022]]}, "atoms_between_A": [["Ru", 3.566, 0.163, -0.029], ["Ru", 10.279, 10.18, 0.029], ["Ru", 3.911, 8.486, 0.286], ["Ru", 6.543, 8.138, 0.324], ["Ru", 9.918, 6.445, 0.531], ["Ru", 2.798, 6.115, 0.569], ["Ru", 6.175, 4.412, 0.776], ["Ru", 8.801, 4.067, 0.789], ["Ru", 2.443, 2.375, 1.026], ["Ru", 5.061, 2.04, 1.078], ["Ru", 8.419, 0.349, 1.31], ["Ru", 1.32, 0.01, 1.346], ["Ru", 8.785, 8.67, 1.613], ["Ru", 11.406, 8.323, 1.668], ["Ru", 5.028, 6.62, 1.889], ["Ru", 7.66, 6.278, 1.913], ["Ru", 11.055, 4.587, 2.096], ["Ru", 3.931, 4.243, 2.143], ["Ru", 7.308, 2.544, 2.393], ["Ru", 9.942, 2.189, 2.397], ["Ru", 3.553, 0.513, 2.678], ["Ru", 6.167, 0.198, 2.708], ["Ru", 3.918, 8.858, 2.915], ["Ru", 6.508, 8.496, 2.986], ["Ru", 9.935, 6.813, 3.218], ["Ru", 2.794, 6.509, 3.283], ["Ru", 8.822, 4.415, 3.427], ["Ru", 6.172, 4.756, 3.474], ["Ru", 2.446, 2.698, 3.721], ["Ru", 5.061, 2.392, 3.749], ["Ru", 8.401, 0.687, 3.95], ["Ru", 1.337, 0.324, 4.027], ["Ru", 8.828, 9.015, 4.247], ["Ru", 11.382, 8.687, 4.378], ["Ru", 7.629, 6.655, 4.481], ["Ru", 5.01, 7.067, 4.644], ["Ru", 3.885, 4.609, 4.751], ["Ru", 11.015, 4.925, 4.785], ["Ru", 9.978, 2.507, 4.989], ["Ru", 7.305, 2.852, 5.055], ["Ru", 3.6, 0.854, 5.377], ["Ru", 6.182, 0.496, 5.552], ["Ru", 8.808, 4.773, 5.918], ["Ru", 9.802, 7.261, 5.96], ["Ru", 12.335, 6.875, 6.011], ["Ru", 6.978, 8.782, 6.028], ["Ru", 6.063, 5.234, 6.148], ["Ru", 5.056, 2.88, 6.279], ["Ru", 8.702, 0.384, 6.462], ["Ru", 2.394, 3.014, 6.48], ["Ru", 1.439, 0.501, 6.651], ["Ru", 4.439, 8.553, 6.698], ["O", 7.663, 5.843, 7.084], ["Ru", 3.734, 5.1, 7.204], ["Ru", 11.424, 8.86, 7.346], ["Ru", 9.635, 2.586, 7.42], ["Ru", 10.811, 5.09, 7.487], ["Ru", 7.025, 2.013, 7.741], ["Ru", 9.045, 9.675, 7.878], ["Ru", 7.9, 7.463, 8.082], ["Ru", 8.152, 4.397, 8.291], ["Ru", 4.315, 1.794, 8.321], ["Ru", 5.244, 6.79, 8.487], ["Ru", 5.586, 4.128, 8.618], ["Ru", 6.216, 9.258, 8.634], ["Ru", 1.75, 1.538, 8.876], ["Ru", 12.254, 6.509, 9.023], ["Ru", 2.843, 3.837, 9.142], ["Ru", 3.667, 8.825, 9.296], ["Ru", 8.888, 1.091, 9.324], ["Ru", 9.65, 6.106, 9.634], ["Ru", 10.053, 3.482, 9.755], ["Ru", 10.735, 8.517, 9.811], ["Ru", 6.231, 0.719, 9.812], ["Ru", 6.996, 5.723, 10.182], ["Ru", 7.365, 3.021, 10.235], ["Ru", 3.656, 0.317, 10.377], ["Ru", 8.147, 8.098, 10.49], ["Ru", 4.4, 5.382, 10.626], ["Ru", 4.764, 2.698, 10.727], ["Ru", 1.033, -0.01, 10.897], ["Ru", 5.512, 7.756, 10.942], ["Ru", 11.534, 5.009, 11.224], ["Ru", 2.171, 2.343, 11.329], ["Ru", 12.233, 9.95, 11.448], ["Ru", 12.631, 7.381, 11.48], ["Ru", 8.896, 4.638, 11.754], ["Ru", 9.269, 1.972, 11.805], ["Ru", 9.626, 9.603, 12.003], ["Ru", 10.023, 7.015, 12.046], ["Ru", 6.272, 4.252, 12.286], ["Ru", 6.637, 1.615, 12.343], ["Ru", 6.995, 9.238, 12.548], ["Ru", 7.386, 6.642, 12.586], ["Ru", 3.656, 3.888, 12.82], ["Ru", 4.03, 1.255, 12.865], ["Ru", 4.382, 8.88, 13.073], ["Ru", 4.769, 6.268, 13.097], ["Ru", 10.76, 3.518, 13.358], ["Ru", 1.393, 0.899, 13.403], ["Ru", 11.51, 8.504, 13.611], ["Ru", 11.891, 5.891, 13.662], ["Ru", 8.138, 3.14, 13.888], ["Ru", 8.52, 0.522, 13.933], ["Ru", 8.887, 8.142, 14.155], ["Ru", 9.263, 5.528, 14.194], ["Ru", 5.52, 2.775, 14.426], ["Ru", 5.898, 0.157, 14.473], ["Ru", 6.261, 7.772, 14.685], ["Ru", 6.638, 5.155, 14.732], ["Ru", 2.901, 2.411, 14.96], ["Ru", 7.382, 10.131, 15.009], ["Ru", 3.647, 7.398, 15.218], ["Ru", 4.024, 4.786, 15.261], ["Ru", 10.013, 2.043, 15.499], ["Ru", 4.761, 9.771, 15.54], ["Ru", 10.759, 7.032, 15.756], ["Ru", 11.137, 4.419, 15.799], ["Ru", 7.395, 1.67, 16.034], ["Ru", 11.88, 9.397, 16.079]], "upper_crystal": {"fills_the_heights_above_A": 16.185, "vectors_A": [[-9.7382, 0.0, 0.0], [-4.1066, -10.3436, 0.0], [0.7426, 4.988, 0.2679]], "atoms_A": [["Ru", 8.137, 6.662, 16.297], ["Ru", 8.514, 4.046, 16.341]]}}, "run_times": ["relaxations of the guest in the boundary's holes, on the learned potential PET-MAD (238 atoms): 637 s on 32 vCPUs (AMD EPYC).", "r²SCAN relaxation of the boundary with its guest, in our DFT code (238 atoms): 20 s on one H200.", "r²SCAN single points of the grains' perfect crystals, in our DFT code, 2 runs (2 atoms): 10 to 12 s each on one H200.", "r²SCAN relaxation of the clean boundary, in our DFT code (236 atoms): 16 s on one H200.", "relaxations of the guest in the perfect crystal's holes, on the learned potential PET-MAD (145 atoms): 95 s on 16 vCPUs (Intel Xeon).", "r²SCAN relaxation of the guest in the perfect crystal, in our DFT code, 3 runs (144 to 145 atoms): 184 to 344 s each on 16 vCPUs (AMD EPYC).", "r²SCAN single point of the perfect supercell, in our DFT code (144 atoms): 56 s on 16 vCPUs (AMD EPYC).", "r²SCAN single point of the guest in the perfect crystal, in our DFT code (145 atoms): 90 s on one H200.", "r²SCAN single point of the perfect supercell, in our DFT code (144 atoms): 72 s on one H200.", "PBEsol relaxation of the bulk, in our DFT code (2 atoms): 8 s on 16 vCPUs (AMD EPYC).", "PBEsol single point of the guest in the perfect crystal, in our DFT code (145 atoms): 56 s on one H200.", "PBEsol single point of the perfect supercell, in our DFT code (144 atoms): 40 s on one H200.", "RPBE relaxation of the bulk, in our DFT code (2 atoms): 9 s on 16 vCPUs (AMD EPYC).", "RPBE single point of the guest in the perfect crystal, in our DFT code (145 atoms): 57 s on one H200.", "RPBE single point of the perfect supercell, in our DFT code (144 atoms): 44 s on one H200.", "r²SCAN single point of the bicrystal with its guests, in our DFT code (238 atoms): 104 s on one H200.", "PBEsol single point of the bicrystal with its guests, in our DFT code (238 atoms): 49 s on one H200.", "PBEsol single points of the grains' perfect crystals, in our DFT code (2 atoms): 13 s on one H200.", "RPBE single point of the bicrystal with its guests, in our DFT code (238 atoms): 53 s on one H200.", "RPBE single points of the grains' perfect crystals, in our DFT code (2 atoms): 9 s on one H200.", "r²SCAN single point of the bicrystal, in our DFT code (236 atoms): 90 s on one H200.", "PBEsol single point of the bicrystal, in our DFT code (236 atoms): 50 s on one H200.", "RPBE single point of the bicrystal, in our DFT code (236 atoms): 46 s on one H200.", "r²SCAN transmission in our DFT code, 2 runs (343 to 344 atoms): 297 to 310 s each on one H200.", "PBEsol transmission in our DFT code, 2 runs (343 to 344 atoms): 274 to 279 s each on one H200.", "LAK transmission in our DFT code, 2 runs (343 to 344 atoms): 324 to 329 s each on one H200.", "r²SCAN relaxation of the boundary with its guests taken out again, in our DFT code (236 atoms): 23 s on one H200."]}